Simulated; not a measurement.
{"formula": "AgTe", "space_group": "Pnma", "property": "relaxed structure and ground state", "method": {"name": "PBE0", "program": "dft", "in_general": "The crystal is relaxed with density functional theory in a plane-wave PAW code, using PBE0, a hybrid functional with a quarter of exact exchange, with spin. DFT starts from a learned potential's guess (PET-MAD or PET-OMat) where that lies near the starting structure, and from the starting structure too where the guess goes far. A few collinear magnetic orders are tried wherever a moment survives, and the relaxation keeps the starting symmetry unless such an order lowers it. All this is at 0 K, for perfectly ordered crystals, without zero-point energy, spin–orbit coupling, a Hubbard U or long-range dispersion forces. Here r²SCAN relaxes each crystal first and searches its magnetic orders. PBE0 then relaxes it again on a coarser k-mesh, and its energy is corrected to the usual mesh by the change that r²SCAN shows between the two. In HSE06, where we tested it, that leaves an error of about 2 meV per atom in an insulator, and up to 20 in a metal. Where both functionals give a crystal no moments and a gap of over 0.15 eV, and r²SCAN shows that the coarser mesh displaces its structure, that is corrected in the same way.", "caveats": ["Here k is in the reciprocal axes of the conventional cell. PBE0 is meant for wide gaps. In our tests, those that it put under 5 eV were 0.5 eV too wide on average, though ZnO's and AgCl's were a little too narrow.", "Spin–orbit coupling, which is left out, may narrow this gap. In our tests on 257 tellurides, pooled over methods from PBE and r²SCAN to hybrids and G₀W₀, it took 0.2 eV off the gap in the median, and up to 0.6."]}, "structure": {"cell": {"a": 20.36, "b": 8.914, "c": 4.735}, "sites": [["Ag", "4c", 0.0491, 0.25, 0.1654], ["Ag", "4c", 0.3426, 0.25, 0.2399], ["Ag", "8d", 0.0688, 0.0208, 0.6271], ["Te", "4c", 0.2355, 0.25, 0.8603], ["Te", "4c", 0.4678, 0.25, 0.8427], ["Te", "8d", 0.1555, 0.0234, 0.0875]], "relaxed_in": "PBE0", "starting_structure": "a measured one from the Crystallography Open Database", "before_relaxation": {"space_group": "Pnma", "cell": {"a": 20.1, "b": 8.882, "c": 4.614}, "sites": [["Ag", "4c", 0.0513, 0.25, 0.1669], ["Ag", "4c", 0.3442, 0.25, 0.2433], ["Ag", "8d", 0.0656, 0.0201, 0.6499], ["Te", "4c", 0.2368, 0.25, 0.851], ["Te", "4c", 0.4664, 0.25, 0.8417], ["Te", "8d", 0.1578, 0.0228, 0.0999]]}}, "values": {"volume_Å3_per_atom": 26.86, "density_g_per_cm3": 7.28, "formation_energy_eV_per_atom": -0.143, "band_gap_eV": 1.41, "least_direct_gap_eV": 1.43, "magnetic_order": "none"}, "measured": ["Measured at an unlisted temperature: a = 20.100 Å, b = 8.882 Å and c = 4.614 Å (Bindi et al., American Mineralogist 89, 1043, 2004; COD 9003495). The relaxed volume is 4.3% larger. In the measured cell, the relaxed fractional coordinates put every atom within 0.13 Å of its measured place."], "notes_on_the_results": {"notes": ["Relaxed AgTe: space group Pnma, 32 atoms in the primitive cell, 26.86 Å³ per atom, 7.28 g/cm³", "Neighbours: Ag1 has 4 Te (1 at 2.86, 1 at 2.92 and 2 at 2.98 Å) and 6 Ag (2 at 3.02, 2 at 3.29 and 2 at 3.54 Å). Ag2 has 5 Te (4 at 2.83 to 3.17 and 1 at 3.66 Å) and 2 Ag at 3.06 Å [3 more Te at 3.83 to 3.94 Å]. Ag3 has 4 Te at 2.80 to 3.11 Å and 5 Ag at 3.02 to 3.54 Å. Te1 has 2 Te at 2.81 Å and 2 Ag at 2.83 and 3.66 Å. Te2 has 7 Ag at 2.86 to 3.17 Å. Te3 has 4 Ag at 2.80 to 3.11 Å and 1 Te at 2.81 Å.", "Formation energy: −0.143 eV per atom, from fcc Ag (space group Fm-3m) and trigonal Te (space group P3_121).", "Magnetism: no moments. No lower state with moments came from a search in r²SCAN, or from a start with high spins in PBE0.", "r²SCAN had relaxed the crystal to 26.81 Å³ per atom.", "Band gap (PBE0): 1.41 eV, indirect, from a point near k = (0, 0, 0.1) to Γ. At their nearest, the two edges' k-points lie 0.13 Å⁻¹ apart. The least direct gap is 1.43 eV, at Γ. Spin–orbit coupling, which is left out, may narrow this gap. In our tests on 257 tellurides, pooled over methods from PBE and r²SCAN to hybrids and G₀W₀, it took 0.2 eV off the gap in the median, and up to 0.6. On this structure r²SCAN's gap is 0.51 eV, and its least direct gap is 0.53 eV. Here k is in the reciprocal axes of the conventional cell. PBE0 is meant for wide gaps. In our tests, those that it put under 5 eV were 0.5 eV too wide on average, though ZnO's and AgCl's were a little too narrow."]}, "run_times": {"this_calculation": ["The learned potential PET-MAD, first guess at the structure, which DFT may not use (32 atoms): 17 s on 4 vCPUs (Intel Xeon).", "r²SCAN single point, 3 runs (32 atoms): from 37 s (4 k-points) to 50 s (12 k-points, spin-polarised) on 4 vCPUs, summing to 2.1 min.", "r²SCAN single point, 4 runs (32 atoms): from 18 s (48 k-points) to 41 s (64 k-points) on 16 vCPUs, summing to 2.0 min.", "r²SCAN relaxation, 2 runs (32 atoms, 9 steps): 1.8 min (24 k-points) and 3.5 min (64 k-points) on 16 vCPUs (Intel Xeon).", "r²SCAN relaxation (32 atoms, 4 k-points, 7 steps): 1.9 min on 4 vCPUs (Intel Xeon).", "PBE0 single point, 2 runs (32 atoms, 4 k-points): 86 s to 2.5 min each on 16 vCPUs.", "PBE0 single point, 2 runs (32 atoms): 43 s (8 k-points) and 64 s (4 k-points, spin-polarised) on 32 vCPUs (AMD EPYC).", "PBE0 single point (32 atoms, 4 k-points): 3.2 min on 16 vCPUs (AMD EPYC).", "PBE0 single point (32 atoms, 4 k-points, spin-polarised): 4.5 min on 32 vCPUs (AMD EPYC).", "PBEsol+U single point (32 atoms, 6 k-points, spin-polarised): 24 s on 4 vCPUs (AMD EPYC).", "PBE0 relaxation (32 atoms, 4 k-points, 8 steps): 5.4 min on 16 vCPUs (Intel Xeon).", "r²SCAN single point with band energies, 4 runs (32 atoms, 30 k-points): from 54 s (bands at 5 k-points) to 77 s (bands at 57 k-points) on 16 vCPUs (Intel Xeon), summing to 4.5 min.", "PBE0 single point with band energies (32 atoms, 8 k-points, bands at 4 k-points): 2.7 min on 32 vCPUs (Intel Xeon).", "Together these used 12 vCPU-hours."]}}